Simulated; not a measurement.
{"formula": "CoPd2Te6", "space_group": "C2/m", "property": "optical response and colour of a metal", "method": {"name": "r²SCAN+rVV10", "program": "dft", "known_error": "In our tests on 21 metals, its reflectance near 633 nm missed the measured one by 4 percentage points in the median, but by 19 to 28 in copper, TiN and AuAl₂, and in an earlier test by 38 in VN."}, "notes": ["The spectrum is that of independent particles, without local fields or spin–orbit coupling. The free electrons' damping isn't calculated, but taken as 0.1 eV. The transitions between bands are smeared by 0.1 eV, and their lifetimes, which would smooth peaks and dips, are left out.", "A reflectance is a flat surface's at normal incidence, and the colour is that of its mirror reflection in daylight. They and ε are means over polarisations. The film is free-standing and has that mean ε, and the sunlight is AM1.5G. The sphere is far smaller than the wavelength, and a value for a range is a mean over photon energy.", "Local fields would change ε most for light polarised perpendicular to its layers.", "The lowest plasmon is taken as the first energy at which ε₁ rises through zero with an ε₂ under 2, or under 5 if that zero is sharp. The strongest peak of energy loss can lie far higher. Over 8 eV ε₁ often grazes zero, so the plasmon can be many eV wide, and another zero could have counted. Its energy hasn't been tested against measurement."], "values": {"unscreened_plasma_energy_of_free_electrons_eV": 3.89, "least_unscreened_plasma_energy_over_polarisations_eV": 3.17, "polarisation_of_plasmon_and_onset": "in the direction in which the crystal conducts best", "lowest_plasmon_eV": 18.1, "interband_onset_eV": null, "reflectance_percent": {"450 nm": 63, "550 nm": 65, "633 nm": 66, "650 nm": 66}, "permittivity_at_633_nm": {"ε1": -9.1, "ε2": 24}, "interband_ε2": {"0.5 eV": 66, "0.75 eV": 56, "1 eV": 47, "1.25 eV": 37, "1.5 eV": 32, "2 eV": 23, "3 eV": 11, "5 eV": 4.5}, "plasmonic_quality_−ε1/ε2_at_633_nm": 0.38, "colour_CIELAB": {"L*": 84, "a*": 1, "b*": 2, "C*": 2}, "sunlight_absorbed_by_an_opaque_piece_percent": 35, "daylight_through_a_10_nm_film_percent": 21, "width_of_hyperbolic_range_eV": 0.0, "absorption_of_a_small_sphere_in_water_um2_per_um3": {"400 to 700 nm": 15, "700 to 1350 nm": 3.8}, "mean_interband_ε2_from_800_to_2500_nm": 47}, "structure": {"cell": {"a": 12.552, "b": 3.952, "c": 8.682, "beta": 94.02}, "sites": [["Co", "2a", 0, 0, 0], ["Pd", "4i", 0.3353, 0, 0.67], ["Te", "4i", 0.1342, 0, 0.5321], ["Te", "4i", 0.189, 0, 0.1256], ["Te", "4i", 0.4684, 0, 0.1818]], "relaxed_in": "r²SCAN+rVV10", "starting_structure": "a calculated one from the Alexandria database"}, "ground_state": {"method": "r²SCAN+rVV10", "program": "dft", "energy_above_hull_meV_per_atom": 11, "magnetic_order": "none"}, "notes_on_the_results": {"notes": ["The free electrons' plasma energy is 3.89 eV (4.3 at 41° from c, 4.1 along b and 3.2 at 36° from a). The plasmon is given for light polarised in the direction in which the crystal conducts best. That polarisation's ε₁ first rises through zero at 4.68 eV, but with an ε₂ of 3.3 that is too damped to count as a plasmon. With such a loss a zero counts only if its width is under a fifth of its energy, and this one's width is 0.96 eV. The lowest zero that is sharp, or has little loss, is the plasmon at 18.10 eV.", "Up to 8 eV, the mean ε₂ of the transitions between bands has a local peak of 5.7 at 6.9 eV. For light polarised in the direction in which the crystal conducts best, the ε₂ of the transitions between bands is already over 1 at 0.3 eV, the lowest energy that is looked at, so no onset is given. A clear window, in which it stays under 1 just above the plasmon, is looked for only where the plasmon lies under 5 eV.", "At 633 nm, by axis, ε is −16 + 21i at 37° from c, −12 + 22i along b and −0.11 + 29i at 33° from a. Depending on the polarisation, the reflectance runs from 60 to 71%, a contrast of 11 points.", "Between 0.5 and 5 eV, a small sphere of it in water absorbs with its most prominent peak at 4.44 eV, where its cross-section for each volume is 92 μm² per μm³ and ε is −1.5 + 3.6i for the polarisation that absorbs most. The sphere's plasmon needs ε₁ near −3.5 and a small ε₂.", "From 4.69 eV to 7.21 eV, ε₁ is negative for one polarisation and positive for another, and that is the widest of several such stretches. But to count as hyperbolic it has to be larger in size than ε₂ in both, and no such range is 0.05 eV wide. Within that stretch it comes nearest at 4.92 eV, where ε is −2.0 + 4.5i at 36° from a and 0.99 + 4.0i along b.", "The remaining notes are on the crystal's structure and ground state.", "The crystal lies 11 meV per atom above another structure of this formula, one built by analogy with a form of Pd₂AuTe₆, in space group P-31m."]}, "run_times": {"this_property": ["r²SCAN+rVV10 single point with independent-particle optics (9 atoms, 288 k-points, 144-point k-mesh for the optics, 152 bands, k·p interpolation between the k-points): 47 s on 16 vCPUs (AMD EPYC)."]}}